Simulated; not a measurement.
{"formula": "C13H11ClCuN3", "space_group": "Cmc2_1", "property": "point defect", "of": {"defect": "Br on Cl's site"}, "method": {"name": "HSE06 supercell at one k-point, with the atoms held where r²SCAN+rVV10 left them after a search in PBEsol, and corrected for its size", "program": "VASP 6.6.1, with our DFT code for the band gap and the permittivities, and pydefect 0.10.1 for the correction"}, "notes": ["Charges from +2 to −2 were calculated, in a supercell of 116 atoms whose images lie 11.5 Å apart. There, at one mean-value k-point, away from Γ, VASP relaxed 15 defect structures with PBEsol, and then, with r²SCAN+rVV10, the best at each charge that the defect held. A relaxation stops, often at its first step in the second functional, once it is predicted to gain under 4 meV more in the first or 8 meV in the second, and that gain is counted. One that runs out of steps may have up to 50 meV left. The size correction (after Kumagai and Oba) uses a static permittivity of 3.7 to 7.7 by axis.", "VASP then ran HSE06 on one of the defect's structures and on the perfect cell, with the atoms held. Those are the states that were stable in r²SCAN or might become so, and the hybrid hasn't tested any other charge. The valence-band top is the perfect cell's highest level, moved by r²SCAN's step from its k-point to the true top, and the gap of 2.5 eV is HSE06's by our DFT code.", "An electron that might trap itself beside it wasn't sought. Only the nearest neighbours are listed, so longer bonds may be left out.", "The remaining notes are on the crystal's structure and ground state.", "r²SCAN binds monovalent Cu in halides too weakly against divalent Cu and the metal, by 0.3 to 0.5 eV for each Cu atom in our tests against measurement. So it makes the real CuCl, CuBr and CuI unstable, and halides with less Cu too stable.", "r²SCAN+rVV10 puts Cu's and Ag's filled d levels too high, so such a compound's gap is typically 0.6 to 1.1 eV too narrow, and can close."], "caution": "Some of these results are doubtful; see the notes after them.", "values": {"host_band_gap_eV": 2.47, "stable_charges": [0], "transition_levels": []}, "structure": {"cell": {"a": 13.833, "b": 11.519, "c": 7.121}, "sites": [["Cu", "4a", 0, 0.1105, 0.0022], ["C", "4a", 0, 0.4906, 0.2332], ["C", "8b", 0.0852, 0.3202, 0.1176], ["C", "8b", 0.0874, 0.4351, 0.196], ["C", "8b", 0.1724, 0.263, 0.0785], ["C", "8b", 0.1789, 0.4867, 0.2321], ["C", "8b", 0.2371, 0.0699, 0.6915], ["C", "8b", 0.2392, 0.1837, 0.6115], ["N", "4a", 0, 0.2661, 0.0797], ["N", "8b", 0.1537, 0.2384, 0.5751], ["H", "4a", 0, 0.4219, 0.7903], ["H", "8b", 0.0964, 0.1861, 0.5489], ["H", "8b", 0.157, 0.3093, 0.4917], ["H", "8b", 0.1699, 0.1766, 0.0172], ["H", "8b", 0.1676, 0.0297, 0.7197], ["H", "8b", 0.1805, 0.4268, 0.7925], ["Cl", "4a", 0, 0.054, 0.3749]], "relaxed_in": "r²SCAN+rVV10", "starting_structure": "a measured one from the Crystallography Open Database"}, "ground_state": {"method": "r²SCAN+rVV10", "program": "our DFT code", "energy_above_hull_meV_per_atom": 166, "magnetic_order": "none"}, "notes_on_the_results": {"notes": ["The defect is neutral at every Fermi level, with no level found in the gap. No positive state was found to be stable in the gap. No negative state was found to be stable in the gap.", "Counting from the valence-band top, the study from r²SCAN+rVV10's energies, in the same gap, has no level in the gap.", "At a charge of 0, it has 1 Cu at 2.23 Å and 2 H at 2.42 Å, where Cl had 1 Cu at 2.10 Å and 2 H at 2.37 Å.", "HSE06 often makes so wide a gap too narrow, by a few tenths of an eV or, in the widest, by over 2 eV, so levels may lie further from one edge or both than is given, and one just inside the true gap may be missed.", "The remaining notes are on the crystal's structure and ground state.", "Its volume ends 5% smaller than in the measured structure from which it began. The calculation leaves out thermal and zero-point expansion."], "on_the_method": {"known_error": "This sort of defect wasn't checked systematically, but donors' levels deeper than 0.1 eV were 0.3 eV from measured ones on average, and anion vacancies' 0.5 eV."}}, "run_times": {"this_property": ["Our DFT code, r²SCAN single point (58 atoms, 16 k-points): 22 s on 4 vCPUs (AMD EPYC).", "Our DFT code, r²SCAN single point (58 atoms, 64 k-points): 21 s on 16 vCPUs (AMD EPYC).", "Our DFT code, r²SCAN single point with band energies, 2 runs (58 atoms, 16 k-points): 21 s (bands at 23 k-points) and 37 s (bands at 47 k-points) on 16 vCPUs (AMD EPYC).", "Our DFT code, HSE06 single point with band energies (58 atoms, 36 k-points, bands at 3 k-points): 4.4 min on 32 vCPUs (Intel Xeon).", "Our DFT code, r²SCAN single point with band energies (58 atoms, 36 k-points, bands at 4 k-points): 17 s on 16 vCPUs (Intel Xeon).", "Our DFT code, r²SCAN DFPT Γ-point phonons, permittivity and Born charges with their ground state (58 atoms, 32 k-points, further k-points of its own for the field's response): 3.2 min on 16 vCPUs (Intel Xeon).", "pydefect, finite-size charge corrections, 12 runs: 1 to 3 s each on 4 vCPUs (AMD EPYC), summing to 27 s.", "Its runs, timed or not, include those on the perfect crystal, and the semilocal search for the defect's structures."]}}